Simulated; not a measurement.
{"formula": "YPtSb", "space_group": "F-43m", "property": "point defect", "of": {"defect": "Te on Sb's site"}, "method": {"name": "r²SCAN supercell at one k-point, searched from several starting structures in PBEsol, corrected for its size, and set against HSE06's band edges", "program": "VASP 6.6.1, with our DFT code for the band edges and the permittivity, and pydefect 0.10.1 for the correction", "known_error": "Twenty donors' levels were 0.15 eV from measured ones on average, but the seven deeper than 0.1 eV were 0.4 off and the worst 1.4; formation energies were 0.5 eV off for Schottky and Frenkel pairs, nearly all in halides, and a like calculation of neutral oxygen vacancies was 0.8 eV off."}, "notes": ["Charges from +1 to −1 were calculated, in a supercell of 48 atoms whose images lie 11.4 Å apart. There, at one mean-value k-point, away from Γ, VASP relaxed eight defect structures with PBEsol, and then, with r²SCAN, the best at each charge that the defect held. A relaxation stops, often at its first step in the second functional, once it is predicted to gain under 4 meV more in the first or 8 meV in the second, and that gain is counted. One that runs out of steps may have up to 50 meV left. The size correction (after Kumagai and Oba) uses a static permittivity of 19.3. Across a direct gap of only 0.46 eV that permittivity may be too large, and so the correction too small.", "Only the nearest neighbours are listed, so longer bonds may be left out.", "The remaining notes are on the crystal's structure and ground state.", "The ground state's two gaps alone don't show whether spin–orbit coupling has inverted the bands.", "With spin–orbit coupling a gap in r²SCAN is usually too narrow, unless the bands are inverted, so it needn't be nearer the real one than the gap without."], "caution": "Some of these results are doubtful; see the notes after them.", "structure": {"cell": {"a": 6.585}, "sites": [["Y", "4a", 0, 0, 0], ["Pt", "4c", 0.25, 0.25, 0.25], ["Sb", "4b", 0.5, 0.5, 0.5]], "relaxed_in": "r²SCAN", "starting_structure": "a measured one from the Crystallography Open Database"}, "values": {"host_band_gap_eV": 0.79, "stable_charges": [1, 0], "further_charges_may_be_stable": true, "transition_levels": [{"charges": "+1/0", "above_valence_band_eV": 0.79, "below_conduction_band_eV": 0.0, "kind": "shallow donor"}], "formation_energy_with_fermi_level_at_valence_band_top_eV": {"+1": 0.31, "0": 1.1}, "formation_energy_with_fermi_level_in_mid_gap_eV": 0.7, "growth_for_these_energies": {"favours_the_defect": "most", "chemical_potentials_from_elements_at_0_K_eV": {"Te": -0.77, "Sb": -0.6}, "in_equilibrium_with": ["solid YPt₃ from the Materials Project", "solid Y₂Te₃ from the Materials Project"]}}, "ground_state": {"method": "r²SCAN", "program": "our DFT code", "energy_above_hull_meV_per_atom": 0, "magnetic_order": "none"}, "notes_on_the_results": {"notes": ["Aligned by the mean electrostatic potential, HSE06's valence-band top lies 0.14 eV below r²SCAN's, and its conduction-band bottom 0.21 eV above r²SCAN's, whose gap is 0.44 eV with the supercell's settings. These values leave out spin–orbit coupling, which narrows the ground state's gap by 0.21 eV. Unless it is said below, a deep level stays put while those edges move, so its depth changes by that edge's shift.", "The level (+1/0) is shallow: no deeper state of its electron was found by a search that began in PBEsol, and a hydrogen-like model with a calculated band mass of 0.099 free-electron masses binds it by under 0.01 eV.", "At a charge of +1, it has 4 Pt at 2.90 Å and 6 Y at 3.31 Å, where Sb had 4 Pt at 2.85 Å and 6 Y at 3.29 Å.", "This method can miss carriers that trap themselves on low-spin Co in its oxides, so it may miss one on Pt here, and a shallow level may in truth be deep. At a charge of −1 the extra electrons spread widely from each of the search's usual starting structures that settled in PBEsol, whose conduction band lies too low. So four distorted starting structures were relaxed again at a k-point where that band lies 0.43 eV higher. None gave a settled structure with those electrons localised in the gap. A DX centre isn't ruled out.", "The remaining notes are on the crystal's structure and ground state.", "Without spin–orbit coupling, a narrow gap in r²SCAN of a compound of Sb, Te, Hg or Tl can be too wide as well as too narrow."]}, "run_times": {"this_property": ["Our DFT code, r²SCAN single point (3 atoms, 5×5×5 k-mesh): 6 s on 4 vCPUs (AMD EPYC).", "Our DFT code, HSE06 single point (3 atoms, 6×6×6 k-mesh): 9 s on 16 vCPUs (AMD EPYC).", "Our DFT code, r²SCAN single point with band energies (3 atoms, 7×7×7 k-mesh, bands at 4 k-points): 5 s on 4 vCPUs (AMD EPYC).", "Our DFT code, r²SCAN DFPT Γ-point phonons, permittivity and Born charges with their ground state (3 atoms, 8×8×8 k-mesh, further k-points of its own for the field's response): 38 s on 4 vCPUs (AMD EPYC).", "pydefect, finite-size charge corrections, 7 runs: 2 s each on 4 vCPUs, summing to 14 s.", "Its runs, timed or not, include those on the perfect crystal, and any on an element, but not those behind its hull of competing phases."]}}